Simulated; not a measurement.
{"material": "amorphous Si₂Ta₂O₉ on InGaP₂", "family": "amorphous insulators on silicon, germanium and other cubic channels", "design": {"channel": "InGaP2", "host": "Ta", "guest": "Si", "share": 0.5, "nitrogen": 0}, "what": "one periodic stack of amorphous Si₂Ta₂O₉ and InGaP₂(001), with two interfaces", "formula": "Ga24In24Ta20O102P40Si20", "method": "A stack is periodic, with two abrupt interfaces on InGaP₂(001), and has no native oxide, interlayer, hydrogen or fixed charge. Both of the channel's faces end in Ga and In. The insulator has just enough extra anions to take the electrons of the faces' cut bonds. The channel is an unstrained, ordered cell of eight atoms, and not a random alloy. The insulator was melted and quenched between the faces by the learned potential PET-MAD, with every mass set to 25 u, under restraints that keep the channel whole, its back bonds free of anions, the anions apart and the film unpolarised. Then r²SCAN relaxed it for up to about eight steps at one k-point, with the channel's inner planes held, and lined up the two sides by the potentials at their atoms. The insulator's edges are medians over 6 cells of the glass alone, which PET-MAD quenched and r²SCAN relaxed. They are from PBE0 with 1/ε∞ of exact exchange, in one snapshot of PET-MAD's zero-point and 300 K vibrations. The channel's edges are HSE06's at r²SCAN's lattice, with the valence edge raised as spin–orbit coupling raises r²SCAN's. The code is our DFT code, but for the channel's lattice and spin–orbit shift and the glass's ε∞, which are VASP's.", "check_against_measurements": {"summary": "This method failed its check, against internal photoemission from one group on 12 channels and photoemission from seven groups on silicon. Between channels, a change in the insulator's conduction edge over the channel's valence edge was 0.68 eV off (root mean square), where 0.5 was allowed and predicting no change gives 0.70. A change of insulator was 0.69 eV off for electrons, against 0.64, and 0.87 for holes, against 0.92. Without silica, both were about twice as far off as predicting no change. Against internal photoemission, the conduction edges of insulators other than silica lay 0.5 eV too low on silicon, on average, and 0.5 eV too high on germanium. Barriers for holes were 0.7 eV too high on average, and Al₂O₃'s and HfO₂'s on silicon 0.9 to 2.3 eV too high. Nine of the alloy channels weren't compared, SiGe among them. The channel's gap, which the barrier for electrons subtracts, is unchecked, as are the density, the permittivity and the bonds.", "properties": {}}, "caveats": ["The potential feels no long-range field, and it sets where the ions near the interface end up, and so the interface's dipole. Melting eight pairs again in r²SCAN moved their mean barriers by up to 0.7 eV, and the standard errors leave that out.", "A stack has a gap if r²SCAN gives it over 0.3 eV at its one k-point. The others are averaged in, and the mean is unsound if they are the majority.", "By our own rule, a cell is partly crystallised if its cations' strongest Bragg peak is over half a perfect crystal's. Glassy ones have 0.15 to 0.4 of it, and some lie between.", "The hybrid's gaps of these glasses can miss those of real films by about 2 eV either way. Silica's is 9.9 eV against a measured 8.9 (Afanas'ev and Stesmans, 2000)."], "this_stack": {"electron_barrier_ev": 2.31, "hole_barrier_ev": 2.706, "r2scan_gap_at_one_k_point_ev": 1.409}, "mean_of_all_stacks": {"electron_barrier_ev": 1.655, "hole_barrier_ev": 3.36, "percent_with_a_gap": 100.0}, "partly_crystallised": false, "strongest_bragg_peak_of_the_cations": 0.206, "mean_atom_of_the_channel_faces": {"bonds_to_insulator_anions": 2.125, "bonds_to_insulator_cations": 0.062, "bonds_along_the_face": 0.0, "share_with_under_four_bonds": 0.0}, "largest_force_left_ev_angstrom": 0.091, "quench_ps": 13.8, "structure_from_learned_potential": {"lattice_angstrom": [[11.355, 0.0, 0.0], [0.0, 11.355, 0.0], [0.0, 0.0, 33.251]], "sites_fractional": [["Ga", 0.9775, 0.9799, 0.4209], ["In", 0.2838, 0.2799, 0.4451], ["Ga", 0.0257, 0.5104, 0.432], ["In", 0.2791, 0.7797, 0.4223], ["Ga", 0.5222, 0.0079, 0.4232], ["In", 0.7461, 0.2192, 0.4309], ["Ga", 0.4971, 0.53, 0.4255], ["In", 0.7423, 0.77, 0.4287], ["P", 0.1257, 0.3701, 0.3898], ["P", 0.3877, 0.1388, 0.3899], ["P", 0.1143, 0.871, 0.3832], ["P", 0.3862, 0.6335, 0.3778], ["P", 0.6174, 0.377, 0.3934], ["P", 0.8881, 0.1291, 0.3806], ["P", 0.6202, 0.8779, 0.3778], ["P", 0.8896, 0.6309, 0.3914], ["Ga", 0.0082, 0.2562, 0.3425], ["In", 0.2558, 0.01, 0.3439], ["Ga", 0.9983, 0.7451, 0.3422], ["In", 0.2458, 0.4967, 0.3424], ["Ga", 0.5006, 0.2536, 0.3444], ["In", 0.7551, 0.0048, 0.3387], ["Ga", 0.5043, 0.7543, 0.3383], ["In", 0.7537, 0.5017, 0.3461], ["P", 0.1144, 0.125, 0.2988], ["P", 0.3856, 0.375, 0.2988], ["P", 0.1144, 0.625, 0.2988], ["P", 0.3856, 0.875, 0.2988], ["P", 0.6144, 0.125, 0.2988], ["P", 0.8856, 0.375, 0.2988], ["P", 0.6144, 0.625, 0.2988], ["P", 0.8856, 0.875, 0.2988], ["Ga", 0.0, 0.0, 0.2561], ["In", 0.25, 0.25, 0.2561], ["Ga", 0.0, 0.5, 0.2561], ["In", 0.25, 0.75, 0.2561], ["Ga", 0.5, 0.0, 0.2561], ["In", 0.75, 0.25, 0.2561], ["Ga", 0.5, 0.5, 0.2561], ["In", 0.75, 0.75, 0.2561], ["P", 0.1144, 0.375, 0.2134], ["P", 0.3856, 0.125, 0.2134], ["P", 0.1144, 0.875, 0.2134], ["P", 0.3856, 0.625, 0.2134], ["P", 0.6144, 0.375, 0.2134], ["P", 0.8856, 0.125, 0.2134], ["P", 0.6144, 0.875, 0.2134], ["P", 0.8856, 0.625, 0.2134], ["Ga", 0.0, 0.25, 0.1707], ["In", 0.25, 0.0, 0.1707], ["Ga", 0.0, 0.75, 0.1707], ["In", 0.25, 0.5, 0.1707], ["Ga", 0.5, 0.25, 0.1707], ["In", 0.75, 0.0, 0.1707], ["Ga", 0.5, 0.75, 0.1707], ["In", 0.75, 0.5, 0.1707], ["P", 0.1144, 0.125, 0.1281], ["P", 0.3856, 0.375, 0.1281], ["P", 0.1144, 0.625, 0.1281], ["P", 0.3856, 0.875, 0.1281], ["P", 0.6144, 0.125, 0.1281], ["P", 0.8856, 0.375, 0.1281], ["P", 0.6144, 0.625, 0.1281], ["P", 0.8856, 0.875, 0.1281], ["Ga", 0.9992, 0.0029, 0.0861], ["In", 0.2389, 0.2562, 0.0859], ["Ga", 0.9982, 0.5031, 0.0813], ["In", 0.2532, 0.7439, 0.0854], ["Ga", 0.4989, 0.9997, 0.0896], ["In", 0.7463, 0.2559, 0.0898], ["Ga", 0.4971, 0.5062, 0.0874], ["In", 0.7548, 0.7444, 0.0835], ["P", 0.1198, 0.379, 0.0367], ["P", 0.3744, 0.1141, 0.0501], ["P", 0.1203, 0.8774, 0.0464], ["P", 0.3837, 0.6136, 0.0397], ["P", 0.6231, 0.3907, 0.0489], ["P", 0.8752, 0.1329, 0.0478], ["P", 0.6132, 0.8829, 0.0469], ["P", 0.8765, 0.618, 0.0346], ["Ga", 0.9843, 0.2535, 0.0024], ["In", 0.2787, 0.9698, 0.0033], ["Ga", 0.9999, 0.7669, 0.0033], ["In", 0.2855, 0.4645, 0.9902], ["Ga", 0.4947, 0.2545, 0.0232], ["In", 0.7144, 0.0385, 0.007], ["Ga", 0.5081, 0.7494, 0.0078], ["In", 0.7472, 0.4645, 0.9884], ["Si", 0.7039, 0.018, 0.9133], ["O", 0.2704, 0.2022, 0.6127], ["O", 0.9533, 0.3625, 0.7924], ["O", 0.504, 0.7263, 0.9156], ["O", 0.156, 0.5879, 0.4549], ["O", 0.8549, 0.165, 0.832], ["O", 0.7224, 0.1186, 0.5313], ["O", 0.6418, 0.867, 0.4759], ["O", 0.12, 0.5019, 0.7715], ["O", 0.0535, 0.1829, 0.6649], ["O", 0.8988, 0.3369, 0.6387], ["Si", 0.033, 0.3985, 0.7525], ["Si", 0.1708, 0.5205, 0.5619], ["O", 0.8637, 0.5602, 0.5464], ["O", 0.0428, 0.8623, 0.5739], ["O", 0.8706, 0.3266, 0.5337], ["O", 0.9406, 0.6779, 0.6132], ["O", 0.2542, 0.1969, 0.8791], ["Ta", 0.481, 0.2745, 0.6731], ["O", 0.8743, 0.1533, 0.4731], ["Ta", 0.2865, 0.0474, 0.9046], ["O", 0.4331, 0.3386, 0.8961], ["O", 0.8596, 0.0078, 0.6744], ["O", 0.416, 0.3326, 0.9815], ["O", 0.7954, 0.508, 0.8361], ["O", 0.8569, 0.9115, 0.4509], ["O", 0.7869, 0.5337, 0.6547], ["Ta", 0.8325, 0.0084, 0.8199], ["O", 0.1063, 0.0869, 0.5443], ["O", 0.7213, 0.4322, 0.5862], ["Si", 0.4747, 0.6564, 0.784], ["O", 0.9539, 0.063, 0.603], ["O", 0.2224, 0.4359, 0.5972], ["O", 0.5342, 0.7788, 0.7681], ["Ta", 0.5856, 0.3899, 0.7664], ["O", 0.9278, 0.8937, 0.9786], ["O", 0.1319, 0.265, 0.4825], ["O", 0.6483, 0.9009, 0.9361], ["O", 0.7524, 0.1893, 0.6073], ["O", 0.5887, 0.1636, 0.9887], ["O", 0.6378, 0.6973, 0.9767], ["Si", 0.6487, 0.806, 0.5645], ["O", 0.6405, 0.3685, 0.9495], ["O", 0.1446, 0.65, 0.5797], ["O", 0.0402, 0.7861, 0.8985], ["Ta", 0.499, 0.7829, 0.4869], ["Si", 0.0071, 0.9974, 0.5646], ["O", 0.1122, 0.2839, 0.7422], ["Si", 0.3346, 0.0833, 0.6289], ["O", 0.7468, 0.8243, 0.7349], ["O", 0.4141, 0.3712, 0.6331], ["O", 0.7511, 0.8763, 0.5408], ["Ta", 0.5294, 0.2495, 0.9378], ["O", 0.2358, 0.493, 0.9308], ["Si", 0.2778, 0.5644, 0.479], ["O", 0.0981, 0.6803, 0.971], ["O", 0.9838, 0.004, 0.9077], ["Ta", 0.1687, 0.1733, 0.7033], ["O", 0.6478, 0.0772, 0.4534], ["O", 0.4119, 0.2186, 0.4832], ["Ta", 0.8379, 0.3385, 0.8297], ["O", 0.2727, 0.7281, 0.917], ["Si", 0.063, 0.7472, 0.6026], ["O", 0.3987, 0.1355, 0.9367], ["Ta", 0.8025, 0.584, 0.6007], ["O", 0.0167, 0.1191, 0.9752], ["O", 0.7296, 0.7292, 0.8095], ["Ta", 0.035, 0.1389, 0.4943], ["O", 0.4239, 0.8864, 0.4437], ["O", 0.6872, 0.9479, 0.7975], ["O", 0.0932, 0.3196, 0.9197], ["O", 0.273, 0.8084, 0.7155], ["O", 0.8186, 0.2198, 0.6948], ["Si", 0.4543, 0.9724, 0.5624], ["O", 0.1766, 0.9633, 0.8689], ["Ta", 0.2355, 0.3586, 0.8893], ["Si", 0.9452, 0.0151, 0.9535], ["O", 0.3979, 0.8366, 0.9749], ["O", 0.1407, 0.0287, 0.7279], ["O", 0.7195, 0.4267, 0.7366], ["Ta", 0.2172, 0.5431, 0.816], ["O", 0.6993, 0.7119, 0.5974], ["O", 0.1284, 0.7973, 0.6425], ["Ta", 0.7296, 0.2818, 0.5614], ["O", 0.5279, 0.643, 0.8294], ["O", 0.5077, 0.29, 0.7328], ["O", 0.9643, 0.9178, 0.8361], ["O", 0.5641, 0.9053, 0.5846], ["Si", 0.9316, 0.4559, 0.5224], ["O", 0.7255, 0.6979, 0.9], ["Si", 0.635, 0.7568, 0.9319], ["O", 0.9463, 0.4338, 0.7168], ["Ta", 0.6838, 0.6188, 0.8508], ["O", 0.3741, 0.3151, 0.5549], ["O", 0.6942, 0.3124, 0.8053], ["O", 0.1415, 0.6313, 0.8524], ["O", 0.3409, 0.4952, 0.859], ["O", 0.3331, 0.6411, 0.7907], ["O", 0.633, 0.3343, 0.6685], ["O", 0.4222, 0.895, 0.5233], ["Si", 0.9682, 0.39, 0.9209], ["O", 0.0145, 0.8349, 0.7146], ["Si", 0.3881, 0.8033, 0.925], ["O", 0.1574, 0.3943, 0.8427], ["O", 0.3509, 0.9806, 0.5962], ["O", 0.4648, 0.1258, 0.6476], ["O", 0.9967, 0.5295, 0.9159], ["Si", 0.6696, 0.8192, 0.7764], ["O", 0.6225, 0.134, 0.9093], ["O", 0.5925, 0.4923, 0.8771], ["O", 0.5697, 0.7223, 0.535], ["O", 0.573, 0.6532, 0.4526], ["O", 0.5226, 0.545, 0.7585], ["O", 0.8905, 0.0148, 0.7645], ["Si", 0.4735, 0.4344, 0.8599], ["O", 0.5872, 0.3026, 0.532], ["O", 0.3988, 0.9228, 0.8989], ["O", 0.3436, 0.694, 0.477], ["Ta", 0.889, 0.17, 0.6441], ["O", 0.4805, 0.1077, 0.5504], ["O", 0.8795, 0.3435, 0.8865], ["O", 0.8013, 0.0579, 0.9491], ["Si", 0.4608, 0.2338, 0.5276], ["Si", 0.0459, 0.9141, 0.8762], ["O", 0.9074, 0.3642, 0.9667], ["O", 0.3649, 0.4673, 0.4567], ["O", 0.485, 0.3801, 0.8159], ["Ta", 0.7644, 0.9967, 0.4983], ["Ta", 0.8034, 0.3883, 0.6856], ["O", 0.2661, 0.5326, 0.5258], ["Ta", 0.8778, 0.9198, 0.7192], ["O", 0.0912, 0.0343, 0.4571], ["O", 0.9323, 0.4685, 0.4744], ["Ta", 0.1679, 0.8878, 0.69], ["O", 0.2049, 0.9994, 0.9491], ["O", 0.926, 0.0019, 0.5235], ["O", 0.0595, 0.4527, 0.5435], ["Ta", 0.1212, 0.6501, 0.9161], ["Si", 0.318, 0.3313, 0.5985], ["O", 0.2509, 0.0304, 0.6641], ["O", 0.3177, 0.2432, 0.6962], ["O", 0.7593, 0.9776, 0.8722]]}, "structure_after_r2scan": {"lattice_angstrom": [[11.355, 0.0, 0.0], [0.0, 11.355, 0.0], [0.0, 0.0, 33.251]], "sites_fractional": [["Ga", 0.9747, 0.9795, 0.4191], ["In", 0.2851, 0.2753, 0.4439], ["Ga", 0.0257, 0.5073, 0.4303], ["In", 0.2769, 0.7778, 0.421], ["Ga", 0.5237, 0.0032, 0.422], ["In", 0.7475, 0.2186, 0.4304], ["Ga", 0.4972, 0.5286, 0.4235], ["In", 0.74, 0.7629, 0.4278], ["P", 0.125, 0.3653, 0.3891], ["P", 0.3887, 0.1366, 0.3892], ["P", 0.1125, 0.8687, 0.3819], ["P", 0.3845, 0.6334, 0.3764], ["P", 0.6172, 0.3754, 0.3924], ["P", 0.8878, 0.1305, 0.3793], ["P", 0.6212, 0.8738, 0.3767], ["P", 0.8908, 0.6293, 0.3903], ["Ga", 0.0084, 0.2562, 0.3418], ["In", 0.2551, 0.0088, 0.3441], ["Ga", 0.9973, 0.7439, 0.3414], ["In", 0.2437, 0.4944, 0.3425], ["Ga", 0.5007, 0.2528, 0.3441], ["In", 0.7544, 0.0042, 0.3387], ["Ga", 0.5036, 0.7534, 0.3377], ["In", 0.7533, 0.5007, 0.3461], ["P", 0.1144, 0.125, 0.2988], ["P", 0.3856, 0.375, 0.2988], ["P", 0.1144, 0.625, 0.2988], ["P", 0.3856, 0.875, 0.2988], ["P", 0.6144, 0.125, 0.2988], ["P", 0.8856, 0.375, 0.2988], ["P", 0.6144, 0.625, 0.2988], ["P", 0.8856, 0.875, 0.2988], ["Ga", 0.0, 0.0, 0.2561], ["In", 0.25, 0.25, 0.2561], ["Ga", 0.0, 0.5, 0.2561], ["In", 0.25, 0.75, 0.2561], ["Ga", 0.5, 0.0, 0.2561], ["In", 0.75, 0.25, 0.2561], ["Ga", 0.5, 0.5, 0.2561], ["In", 0.75, 0.75, 0.2561], ["P", 0.1144, 0.375, 0.2134], ["P", 0.3856, 0.125, 0.2134], ["P", 0.1144, 0.875, 0.2134], ["P", 0.3856, 0.625, 0.2134], ["P", 0.6144, 0.375, 0.2134], ["P", 0.8856, 0.125, 0.2134], ["P", 0.6144, 0.875, 0.2134], ["P", 0.8856, 0.625, 0.2134], ["Ga", 0.0, 0.25, 0.1707], ["In", 0.25, 0.0, 0.1707], ["Ga", 0.0, 0.75, 0.1707], ["In", 0.25, 0.5, 0.1707], ["Ga", 0.5, 0.25, 0.1707], ["In", 0.75, 0.0, 0.1707], ["Ga", 0.5, 0.75, 0.1707], ["In", 0.75, 0.5, 0.1707], ["P", 0.1144, 0.125, 0.1281], ["P", 0.3856, 0.375, 0.1281], ["P", 0.1144, 0.625, 0.1281], ["P", 0.3856, 0.875, 0.1281], ["P", 0.6144, 0.125, 0.1281], ["P", 0.8856, 0.375, 0.1281], ["P", 0.6144, 0.625, 0.1281], ["P", 0.8856, 0.875, 0.1281], ["Ga", 0.9996, 0.0023, 0.0858], ["In", 0.2389, 0.2561, 0.0854], ["Ga", 0.9976, 0.503, 0.0806], ["In", 0.2527, 0.744, 0.0847], ["Ga", 0.4988, 0.999, 0.0889], ["In", 0.747, 0.255, 0.0892], ["Ga", 0.4975, 0.5057, 0.0867], ["In", 0.7545, 0.7438, 0.0829], ["P", 0.118, 0.3759, 0.035], ["P", 0.3717, 0.111, 0.0487], ["P", 0.1192, 0.877, 0.0444], ["P", 0.3826, 0.612, 0.038], ["P", 0.6214, 0.388, 0.0473], ["P", 0.8746, 0.1309, 0.046], ["P", 0.6117, 0.8816, 0.045], ["P", 0.8746, 0.6168, 0.0329], ["Ga", 0.9821, 0.2506, 0.0002], ["In", 0.2774, 0.968, 0.0], ["Ga", 0.9975, 0.7664, 0.0013], ["In", 0.2826, 0.4621, 0.9881], ["Ga", 0.4918, 0.2519, 0.0216], ["In", 0.7134, 0.0376, 0.0049], ["Ga", 0.5061, 0.7483, 0.0054], ["In", 0.7427, 0.4604, 0.986], ["Si", 0.6982, 0.0154, 0.9106], ["O", 0.267, 0.1932, 0.6096], ["O", 0.95, 0.3573, 0.7899], ["O", 0.5024, 0.7257, 0.9105], ["O", 0.1574, 0.5861, 0.4518], ["O", 0.8553, 0.158, 0.8278], ["O", 0.7228, 0.1148, 0.5281], ["O", 0.6382, 0.8671, 0.4736], ["O", 0.1186, 0.4959, 0.7683], ["O", 0.0519, 0.1705, 0.6647], ["O", 0.8998, 0.3258, 0.6363], ["Si", 0.0327, 0.3911, 0.7508], ["Si", 0.17, 0.5137, 0.5596], ["O", 0.8591, 0.5558, 0.5437], ["O", 0.0429, 0.8526, 0.5705], ["O", 0.8691, 0.3215, 0.5308], ["O", 0.9419, 0.6698, 0.6103], ["O", 0.2524, 0.1934, 0.8752], ["Ta", 0.4801, 0.2656, 0.6711], ["O", 0.8771, 0.1466, 0.4708], ["Ta", 0.2812, 0.0436, 0.9016], ["O", 0.4304, 0.3351, 0.8935], ["O", 0.8579, 0.997, 0.672], ["O", 0.4134, 0.3287, 0.979], ["O", 0.7926, 0.5017, 0.8332], ["O", 0.854, 0.9081, 0.4477], ["O", 0.7873, 0.5242, 0.6526], ["Ta", 0.8281, 0.0013, 0.8171], ["O", 0.111, 0.0744, 0.5414], ["O", 0.7232, 0.4256, 0.5842], ["Si", 0.473, 0.6453, 0.7803], ["O", 0.9571, 0.0562, 0.6003], ["O", 0.2201, 0.4266, 0.5942], ["O", 0.5318, 0.7688, 0.7648], ["Ta", 0.5837, 0.3824, 0.7643], ["O", 0.9256, 0.8924, 0.9756], ["O", 0.1325, 0.2596, 0.48], ["O", 0.6438, 0.8979, 0.9331], ["O", 0.7532, 0.1783, 0.6048], ["O", 0.5851, 0.1608, 0.9864], ["O", 0.6316, 0.6931, 0.9733], ["Si", 0.6497, 0.8011, 0.5627], ["O", 0.6381, 0.3647, 0.9461], ["O", 0.1467, 0.6437, 0.5775], ["O", 0.0373, 0.7813, 0.895], ["Ta", 0.4973, 0.7799, 0.4856], ["Si", 0.0098, 0.9888, 0.5621], ["O", 0.1108, 0.2754, 0.7408], ["Si", 0.3315, 0.0756, 0.6271], ["O", 0.7447, 0.8119, 0.7321], ["O", 0.4123, 0.3611, 0.6309], ["O", 0.7513, 0.8702, 0.5383], ["Ta", 0.5249, 0.2458, 0.9364], ["O", 0.2346, 0.49, 0.928], ["Si", 0.2775, 0.5598, 0.4767], ["O", 0.0927, 0.6794, 0.9676], ["O", 0.977, 0.9996, 0.9043], ["Ta", 0.168, 0.1625, 0.7029], ["O", 0.6505, 0.0742, 0.4504], ["O", 0.417, 0.2159, 0.481], ["Ta", 0.8364, 0.331, 0.8277], ["O", 0.271, 0.7239, 0.9134], ["Si", 0.064, 0.7401, 0.6002], ["O", 0.3924, 0.1321, 0.9341], ["Ta", 0.8021, 0.5778, 0.599], ["O", 0.012, 0.1202, 0.9704], ["O", 0.7255, 0.723, 0.8074], ["Ta", 0.0374, 0.1328, 0.4926], ["O", 0.4223, 0.8827, 0.4413], ["O", 0.6831, 0.9414, 0.7932], ["O", 0.0925, 0.315, 0.917], ["O", 0.2773, 0.7946, 0.7107], ["O", 0.8141, 0.2107, 0.692], ["Si", 0.454, 0.9674, 0.5609], ["O", 0.1707, 0.9609, 0.8653], ["Ta", 0.2348, 0.3539, 0.8869], ["Si", 0.9409, 0.0134, 0.9504], ["O", 0.3964, 0.833, 0.9711], ["O", 0.146, 0.0169, 0.7274], ["O", 0.7176, 0.4189, 0.7338], ["Ta", 0.2142, 0.5387, 0.8137], ["O", 0.7, 0.707, 0.5955], ["O", 0.1274, 0.7935, 0.6399], ["Ta", 0.7303, 0.2752, 0.5598], ["O", 0.5289, 0.6266, 0.8249], ["O", 0.5082, 0.2799, 0.731], ["O", 0.9587, 0.9096, 0.8332], ["O", 0.5641, 0.9001, 0.5825], ["Si", 0.9285, 0.4517, 0.5202], ["O", 0.7249, 0.696, 0.8977], ["Si", 0.6318, 0.7539, 0.929], ["O", 0.9474, 0.4234, 0.714], ["Ta", 0.6835, 0.6124, 0.8492], ["O", 0.3732, 0.3081, 0.5528], ["O", 0.6928, 0.3049, 0.8031], ["O", 0.1377, 0.6284, 0.8491], ["O", 0.3386, 0.4913, 0.8559], ["O", 0.3316, 0.6334, 0.7871], ["O", 0.6313, 0.3245, 0.6656], ["O", 0.4211, 0.8914, 0.5213], ["Si", 0.9676, 0.3855, 0.9187], ["O", 0.0144, 0.826, 0.7122], ["Si", 0.3857, 0.8005, 0.9217], ["O", 0.1578, 0.3892, 0.8396], ["O", 0.3491, 0.9742, 0.5938], ["O", 0.4623, 0.1181, 0.6448], ["O", 0.9959, 0.5245, 0.9121], ["Si", 0.6667, 0.8109, 0.7736], ["O", 0.6152, 0.1301, 0.9065], ["O", 0.5903, 0.4895, 0.8761], ["O", 0.5717, 0.7187, 0.5324], ["O", 0.5752, 0.6526, 0.4494], ["O", 0.5181, 0.5352, 0.7532], ["O", 0.888, 0.0045, 0.7614], ["Si", 0.4718, 0.4326, 0.8578], ["O", 0.5881, 0.298, 0.5307], ["O", 0.393, 0.9195, 0.895], ["O", 0.3457, 0.6881, 0.4751], ["Ta", 0.8885, 0.1596, 0.6422], ["O", 0.4814, 0.1017, 0.5482], ["O", 0.8794, 0.3373, 0.8841], ["O", 0.7968, 0.0557, 0.9458], ["Si", 0.4624, 0.2285, 0.5261], ["Si", 0.0412, 0.9099, 0.8735], ["O", 0.9062, 0.3626, 0.9641], ["O", 0.3635, 0.4638, 0.4534], ["O", 0.485, 0.3765, 0.8138], ["Ta", 0.7649, 0.9914, 0.4962], ["Ta", 0.8037, 0.3791, 0.6841], ["O", 0.2642, 0.5253, 0.523], ["Ta", 0.8756, 0.9081, 0.7168], ["O", 0.0923, 0.0321, 0.4539], ["O", 0.9299, 0.465, 0.472], ["Ta", 0.1686, 0.8776, 0.6887], ["O", 0.1994, 0.9935, 0.9459], ["O", 0.9273, 0.9954, 0.5211], ["O", 0.0573, 0.4496, 0.5406], ["Ta", 0.119, 0.6467, 0.9136], ["Si", 0.3161, 0.3225, 0.5965], ["O", 0.2467, 0.0207, 0.6614], ["O", 0.3153, 0.233, 0.6936], ["O", 0.7511, 0.9759, 0.8688]]}, "definitions": "The barrier for holes is the channel's valence edge less the insulator's, and that for electrons is the insulator's conduction edge less the channel's. By our own rule, the glass's valence edge passes over one filled level for every 20 anions, which in oxides usually puts it 0.2 to 0.7 eV under the highest, and with nitrogen can put it further. Its conduction edge passes over up to as many empty levels that are spread over fewer than ten atoms.", "run_times": ["r²SCAN and HSE06 on the channel's crystal in our DFT code (8 atoms): 85 s on 16 vCPUs (Intel Xeon).", "melt, quench and vibrations of the glass with PET-MAD, 6 runs (104 atoms): 1,718 to 2,191 s each on 4 vCPUs (AMD EPYC).", "r²SCAN relaxation of the glass in our DFT code, 6 runs (104 atoms): 182 to 539 s each on 16 vCPUs (AMD EPYC, Intel Xeon).", "levels of the glass in our DFT code, once with HSE06 and twice with dielectric-dependent PBE0, 6 runs (104 atoms): 229 to 577 s each on 16 vCPUs (AMD EPYC, Intel Xeon).", "melt and quench of the insulator on the channel with PET-MAD, 10 runs (230 atoms): 535 to 1,407 s each on 16 vCPUs (AMD EPYC, Intel Xeon).", "r²SCAN relaxation of the stack in our DFT code, 10 runs (230 atoms): 149 to 795 s each on 16 vCPUs (AMD EPYC, Intel Xeon)."]}